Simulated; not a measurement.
{"property": "core-level binding energies and their shifts (XPS)", "surface": "Si₀.₅Ge₀.₅(100), with OH on each dimer's Si and H on its Ge, on alternate sides of the row", "species": "ZrCp(NMe2)3 ((cyclopentadienyl)tris(dimethylamido)zirconium), after a reaction on the surface. It has become C11H24N3Zr (with H from the slab, bonded to the surface's O). Within the slab 1 O–H bond opened.", "structure_from": "r²SCAN+rVV10 in our DFT code relaxed it, after a search with a learned potential. That search was for the whole adsorbate and met this product on the way, so other products may lie lower, and the barrier to it wasn't calculated. In that functional it lies at -2.28 eV from the clean slab and the free adsorbate.", "series": ["Core levels of the products of the adsorption of compounds of Zr on Si₀.₅Ge₀.₅(100), with OH on each dimer's Si and H on its Ge, on alternate sides of the row, changing the ligands", "Core levels of the products of the adsorption of ZrCp(NMe2)3 on the hydroxylated (100) faces of Si and Ge, changing the share of Ge", "Core levels of the products of the adsorption of ZrCp(NMe2)3 on Si₀.₅Ge₀.₅(100), changing how the surface is ended"], "slab": "The slab was cut from the bulk crystal, with 7 atomic layers and an H-capped back. The lowest 2 layers and their H are held. The best arrangements from annealing with the learned potential PET-MAD-S were at most 0.01 eV lower in DFT. Here its cell has 28 Si, 28 Ge, 47 H, 4 O, Zr, 11 C and 3 N in all, on 1.22 nm², which makes 0.82 of the added species per nm². The alloy is one random arrangement, with each layer half Ge and every dimer Si–Ge, whereas Ge gathers at a real face.", "definition": "A binding energy is the energy that takes one electron out of that atom's core shell, with the other electrons relaxed and the nuclei held, as in the main line of an X-ray photoelectron spectrum (XPS). It counts from the clean face's vacuum level, with the substrate's own lines held where they are on the clean face, as spectra are aligned in practice. A measured spectrum counts from the sample's Fermi level, and so lies several eV lower, so it's the distances between the lines here, the substrate's included, that compare with one. A shift is this line less the other, so that a positive one is a higher binding energy. Its initial-state part is the change in the depth of the shell's Kohn–Sham level without a hole, and its final-state part is the rest, which is negative where the hole is better screened. Satellites, multiplets and vibrations are left out.", "method": "Plane-wave PAW DFT in VASP 6.6.1, in r²SCAN, HSE06 and PBEsol, all on that one structure, with a cutoff of 450 eV, real-space projectors, Gaussian smearing of 0.05 eV, a shifted 2×2 mesh, and the Coulomb kernel cut off across the vacuum. The PAW files are Si_GW, Ge_d, H, O, Zr_sv, C and N_GW. Each energy is the difference of two self-consistent total energies, with and without the hole (ΔSCF). The hole is spherical and has no spin, and the rest of the core is frozen. The runs have no spin. The electron leaves the slab. Our own classical correction turns the thin slab, with a hole in every cell, into a thick solid with one hole. It treats the hole as a charge in a layered dielectric (after Komsa and Pasquarello, Phys. Rev. Lett. 110, 095505, 2013), whose permittivity is the slab's own answer to a field in r²SCAN. With a hole the bands' fillings are held, with few or no empty bands, so VASP's warnings of too few bands and of their order are expected. The energy is minimised until a step gains under 3 meV, or for at most 16 steps (twice, if those still gain over 30), in PBEsol from the ground state's orbitals, and then in each other functional from the last one's. That aims at the state which grows out of the ground state, though where the hole pulls an empty level down, electrons can drift into it. Ge's 3d shell is in the valence, so a hole in its 3p shell stands in for one in 3d. HSE06 took one point of that mesh, plus r²SCAN's change from there to the whole mesh. Charges are Bader's, from critic2, and count the hole's own. They're only a rough guide to a shift, since a hole makes its atom's basin swell, and the border between two atoms of one element moves easily. So a species' gain of Bader electrons overstates what the hole draws from the slab, most of all where its atom is bonded to the surface. A bond here is a distance within about 0.4 Å of the sum of two covalent radii.", "scale": "The calculation gives only differences, so each functional is made to match one measured line of each element, which no shift depends on: Zr 3d5/2 at 178.8 eV from the Fermi level in zirconium (as given by the X-Ray Data Booklet), with HSE06 made to match r²SCAN on ZrCl4 gas instead; N 1s at 405.52 eV in NH3 gas (as given by Jana and Herbert, 2023); C 1s at 290.84 eV in CH4 gas (as given by Wang and Chong, 2025); O 1s at 539.9 eV in H2O gas (as given by Ozaki et al., 2016); Ge 3d5/2 at 36.85 eV in GeH4 gas (our estimate from the unresolved doublet's 36.9 eV in Perry and Jolly, 1973, on a later calibration); Si 2p3/2 at 107.1 eV in SiH4 gas (our estimate from the 107.3 eV that Ozaki et al., 2016 give for Si 2p, which we take for the doublet's centre). ", "known_errors": "Our lab check was on bare and ended faces of Si, Ge, diamond and SiC, small organic molecules on Si and Ge, and bare III–V faces. r²SCAN missed 31 measured shifts between two lines of one element in one sample by 0.12 eV on average, or 25% of their mean size (HSE06 by 0.12 eV and PBEsol by 0.14 eV), and by 0.6 at most, and had the right sign in 24 of the 25 of 0.2 eV or more. It missed 6 distances between lines of unlike elements by 0.17 eV on average, or 0.06% (HSE06 by 0.16 eV and PBEsol by 0.24 eV), and by 0.3 at most. In a change of those from one species or surface to another it missed by 0.23 eV, or 25% of the changes' mean size. That met our own marks. It had no case like this one, with such a species on this sort of substrate, so these values' errors may be larger. A transition metal's own line in a compound is less sure: r²SCAN missed 6 measured shifts of Ti, Cr, Fe and Co between gases by 0.45 eV on average, or 18% (HSE06 by 0.30 eV). The scale of Zr is set in a metallic crystal, and carries over to other materials less well. On such scales r²SCAN's binding energies of gases were off from measurements by -0.1 to +0.1 eV for Sn, -1.2 to -0.3 eV for Ti, -1.1 to -0.3 eV for Cr, +0.3 to +0.4 eV for Fe and +0.2 to +0.9 eV for Co (at most 0.3%), and no other element was tested. A distance between such a line and another element's has that error too, and shifts between like compounds should be surer. On the molecules by which we chose the PAW files, r²SCAN's shifts differed on average from those of all-electron PySCF, whose whole core relaxes, by 0.05 eV for Zr (2%; 4 molecules; 0.05 eV in the final-state part alone), 0.04 eV for N (1%; 8 molecules; 0.02 eV in the final-state part alone), 0.05 eV for C (1%; 10 molecules; 0.03 eV in the final-state part alone), 0.03 eV for O (2%; 8 molecules; 0.05 eV in the final-state part alone), 0.04 eV for Ge (1%; 5 molecules; 0.10 eV in the final-state part alone) and 0.18 eV for Si (7%; 6 molecules; 0.11 eV in the final-state part alone). In tests on a few insulators and semiconductors, a line moved by 0.03 eV on average and 0.16 at most with the holes twice as far apart, at the same coverage (21 holes, in PBEsol); by 0.03 eV on average and 0.10 at most with a thicker slab (9 holes, in PBEsol); by 0.01 eV on average and 0.08 at most with a finer k-mesh (15 holes, in PBEsol); by 0.03 eV on average and 0.13 at most with a cutoff of 600 eV and exact projectors (9 holes, in r²SCAN). Between our thin slabs of one compound, the distance of the substrate's own lines from each other varies by up to about 0.4 eV (0.7 in SrTiO₃). No shift of a surface species from a free molecule was checked against measurements, and such a one also has the error of the face's vacuum level. The lines are for this coverage, and include the field of the species in the other cells. In three PBEsol tests outside metals, a quarter of the coverage moved a line by 0.14 to 0.37 eV, or 14 to 27% of the species' change to the vacuum level. A line also depends on its structure: bonds 0.02 Å shorter moved one molecule's Hf 4f by 0.22 eV.", "substrate": {"about": "Its own lines are of a hole on one atom near the clean slab's middle, which is only 6 Å under its outermost atoms, moved by their initial-state shifts to the mean of that element's atoms there.", "binding_energy_eV": {"Si 2p3/2": {"r²SCAN": 103.64, "HSE06": 103.74, "PBEsol": 103.76}, "Ge 3d5/2": {"r²SCAN": 33.32, "HSE06": 33.42, "PBEsol": 33.37}}, "standard_deviation_of_those_atoms'_levels_in_r²SCAN_eV": {"Si": 0.15, "Ge": 0.1}, "electronic_permittivity_in_the_slab's_middle_in_r²SCAN": 12.6, "change_of_the_vacuum_level_from_the_clean_face's_in_r²SCAN_eV": -0.46}, "lines": [{"line": "Zr 3d5/2", "atom": "Zr1", "which_is": "Zr in C11H24N3Zr, bonded to 3 N and 5 C, and to O of the surface", "atoms_like_it_with_itself": 1, "bond_lengths_ang": {"N": [2.09, 2.11, 2.43], "C": [2.53, 2.54, 2.56, 2.58, 2.59], "surface O": [2.08]}, "height_over_the_clean_face's_outermost_heavy_atom_ang": 2.1, "doubt": "Its energy was slow to settle, probably as electrons drifted into a level that the hole pulls down. So every functional's value may include some or all of that transfer, and a measured line may be split, or lie higher. ", "binding_energy_eV": {"r²SCAN": 185.18, "HSE06": 185.14, "PBEsol": 184.83}, "shifts": [{"from": "free ZrCp(NMe2)3's Zr bonded to 3 N and 5 C", "eV": {"r²SCAN": -0.28, "HSE06": -0.26, "PBEsol": -0.36}, "initial-state_part_in_r²SCAN_eV": 0.88, "final-state_part_in_r²SCAN_eV": -1.16}], "in_r²SCAN": {"bader_charge_without_and_with_the_hole_e": [2.38, 2.26], "species'_gain_of_bader_electrons_with_the_hole": 0.23, "correction_for_the_hole's_images_already_included_eV": 3.23}}, {"line": "N 1s", "atom": "N2", "which_is": "N in C11H24N3Zr, bonded to 2 C and Zr", "atoms_like_it_with_itself": 2, "bond_lengths_ang": {"C": [1.43, 1.44], "Zr": [2.09]}, "height_over_the_clean_face's_outermost_heavy_atom_ang": 1.4, "binding_energy_eV": {"r²SCAN": 401.75, "HSE06": 401.74, "PBEsol": 401.9}, "shifts": [{"from": "free ZrCp(NMe2)3's N bonded to 2 C and Zr (the mean of 3 such atoms, at 402.79 eV in r²SCAN, which lie from 402.59 to 402.92)", "eV": {"r²SCAN": -1.05, "HSE06": -1.07, "PBEsol": -1.09}, "initial-state_part_in_r²SCAN_eV": 0.19, "final-state_part_in_r²SCAN_eV": -1.24}], "in_r²SCAN": {"bader_charge_without_and_with_the_hole_e": [-1.28, -1.21], "species'_gain_of_bader_electrons_with_the_hole": 0.12, "correction_for_the_hole's_images_already_included_eV": 3.16}}, {"line": "C 1s", "atom": "C3", "which_is": "C in C11H24N3Zr, bonded to 3 H and N", "atoms_like_it_with_itself": 6, "bond_lengths_ang": {"H": [1.09, 1.1, 1.1], "N": [1.45]}, "height_over_the_clean_face's_outermost_heavy_atom_ang": 5.1, "binding_energy_eV": {"r²SCAN": 290.14, "HSE06": 290.16, "PBEsol": 290.11}, "shifts": [{"from": "free ZrCp(NMe2)3's C bonded to 3 H and N", "eV": {"r²SCAN": -0.67, "HSE06": -0.65, "PBEsol": -0.69}, "initial-state_part_in_r²SCAN_eV": 0.32, "final-state_part_in_r²SCAN_eV": -0.99}], "in_r²SCAN": {"bader_charge_without_and_with_the_hole_e": [0.38, -0.72], "species'_gain_of_bader_electrons_with_the_hole": 0.12, "range_of_the_like_atoms'_initial-state_shifts_from_this_one_eV": [-0.16, 0.53], "correction_for_the_hole's_images_already_included_eV": 3.6}}, {"line": "N 1s", "atom": "N4", "which_is": "N in C11H24N3Zr, bonded to H, 2 C and Zr", "atoms_like_it_with_itself": 1, "bond_lengths_ang": {"H": [1.02], "C": [1.47, 1.47], "Zr": [2.43]}, "height_over_the_clean_face's_outermost_heavy_atom_ang": 1.9, "binding_energy_eV": {"r²SCAN": 404.45, "HSE06": 404.51, "PBEsol": 404.47}, "shifts": [{"from": "free ZrCp(NMe2)3's N bonded to 2 C and Zr (the mean of 3 such atoms, at 402.79 eV in r²SCAN, which lie from 402.59 to 402.92)", "eV": {"r²SCAN": 1.66, "HSE06": 1.7, "PBEsol": 1.48}, "initial-state_part_in_r²SCAN_eV": 2.13, "final-state_part_in_r²SCAN_eV": -0.47}], "in_r²SCAN": {"bader_charge_without_and_with_the_hole_e": [-1.22, -1.21], "species'_gain_of_bader_electrons_with_the_hole": 0.1, "correction_for_the_hole's_images_already_included_eV": 3.18}}, {"line": "C 1s", "atom": "C5", "which_is": "C in C11H24N3Zr, bonded to H, 2 C and Zr", "atoms_like_it_with_itself": 5, "bond_lengths_ang": {"H": [1.08], "C": [1.41, 1.41], "Zr": [2.56]}, "height_over_the_clean_face's_outermost_heavy_atom_ang": 3.8, "binding_energy_eV": {"r²SCAN": 289.3, "HSE06": 289.41, "PBEsol": 289.33}, "shifts": [{"from": "free ZrCp(NMe2)3's C bonded to H, 2 C and Zr", "eV": {"r²SCAN": -0.53, "HSE06": -0.54, "PBEsol": -0.57}, "initial-state_part_in_r²SCAN_eV": 0.55, "final-state_part_in_r²SCAN_eV": -1.08}], "in_r²SCAN": {"bader_charge_without_and_with_the_hole_e": [-0.08, -1.26], "species'_gain_of_bader_electrons_with_the_hole": 0.12, "range_of_the_like_atoms'_initial-state_shifts_from_this_one_eV": [-0.03, 0.02], "correction_for_the_hole's_images_already_included_eV": 3.34}}, {"line": "O 1s", "atom": "O6", "which_is": "surface O bonded to Si, and to Zr of the species", "atoms_like_it_with_itself": 1, "bond_lengths_ang": {"Si": [1.61], "species Zr": [2.08]}, "height_over_the_clean_face's_outermost_heavy_atom_ang": 0.1, "binding_energy_eV": {"r²SCAN": 534.45, "HSE06": 534.38, "PBEsol": 534.53}, "in_r²SCAN": {"bader_charge_without_and_with_the_hole_e": [-1.5, -0.9], "correction_for_the_hole's_images_already_included_eV": 2.93}}], "agreement_of_the_functionals": {"shifts_whose_sign_they_agree_on": 5, "shifts_whose_sign_they_disagree_on": 0, "their_mean_span": "0.09 eV, or 11% of the shifts' mean size"}, "clean_face's_top_atoms'_binding_energies_in_r²SCAN_eV": ["O bonded to H and Si, 0.0 Å deep: 536.54"], "structure": {"about": "In Å, with z along the outward normal. The atoms with lines are numbered, and the rest of the species and the slab's nearest atoms follow.", "cell_ang": [[11.067, 0.0, 0.0], [0.0, 11.067, 0.0], [0.0, 0.0, 27.0]], "atoms": ["Zr1 0.00 0.00 0.00", "N2 -1.99 -0.13 -0.63", "C3 -0.17 1.23 3.00", "N4 1.79 1.64 -0.12", "C5 0.21 -1.85 1.76", "O6 0.46 0.29 -2.00", "H 2.25 1.38 -0.99", "C 1.53 -1.37 1.58", "C 1.95 -1.68 0.27", "C 0.88 -2.35 -0.37", "C -0.19 -2.46 0.55", "H 2.12 -0.86 2.32", "H 2.89 -1.42 -0.19", "H 0.86 -2.65 -1.41", "H -1.16 -2.90 0.34", "H -0.38 -1.76 2.65", "C 1.12 2.93 -0.36", "C 2.81 1.78 0.92", "H 0.62 3.24 0.55", "H 1.83 3.71 -0.67", "H 0.38 2.83 -1.16", "H 2.32 1.97 1.88", "H 3.49 2.61 0.70", "H 3.39 0.86 1.00", "C -1.68 2.16 1.46", "N -0.64 1.17 1.64", "H -2.53 1.98 2.15", "H -1.32 3.18 1.69", "H -2.07 2.17 0.44", "H 0.25 2.23 3.25", "H -0.99 1.06 3.72", "H 0.61 0.50 3.20", "C -2.56 0.34 -1.85", "C -3.03 -0.60 0.25", "H -3.28 1.15 -1.67", "H -3.10 -0.46 -2.40", "H -1.80 0.73 -2.53", "H -3.78 0.18 0.45", "H -3.57 -1.46 -0.18", "H -2.63 -0.91 1.22", "Si 0.81 -0.14 -3.52", "H 6.01 -0.10 -1.69", "H 0.52 -4.77 -1.47", "H 3.17 2.97 -2.22", "H 3.09 -2.31 -2.23", "H 8.48 3.41 -2.15", "H -2.39 -2.77 -2.14", "O 5.28 0.47 -1.96", "Ge 2.56 -1.90 -3.62", "O 0.11 -5.39 -2.09", "Ge -1.01 -1.14 -4.75", "Ge -1.97 -3.07 -3.60", "Ge 3.52 2.59 -3.66", "Ge 7.10 1.75 -4.74", "Ge 8.07 3.69 -3.61", "Si 5.20 0.84 -3.58", "Si -0.24 -4.81 -3.61", "Si 1.70 1.60 -4.88"]}, "run_times": ["the ground state of a slab in VASP, in PBEsol and then r²SCAN, with its answer to a field (122 atoms): 907 s on 16 vCPUs (Intel Xeon).", "the ground state of a slab in VASP, in PBEsol and then r²SCAN and then HSE06 (122 atoms): 1,799 s on 16 vCPUs (AMD EPYC).", "a core hole of a slab in VASP, in PBEsol and then r²SCAN, 6 runs (122 atoms): 459 to 680 s each on 16 vCPUs (AMD EPYC, Intel Xeon).", "a core hole of a slab in VASP, in PBEsol and then r²SCAN and then HSE06, 6 runs (122 atoms): 1,022 to 1,404 s each on 16 vCPUs (AMD EPYC, Intel Xeon)."]}